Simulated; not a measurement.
{"formula": "As2Se3", "space_group": "P2_1/c", "property": "point defect", "of": {"defect": "Ge on As's site", "site": ["As", "4e", 0.374, 0.1972, 0.7646]}, "method": {"name": "r²SCAN+rVV10 supercell at one k-point, searched from several starting structures in PBEsol, corrected for its size, and set against HSE06's band edges, with the energies of the states that are stable or nearly so from a larger supercell of 120 atoms", "program": "VASP 6.6.1, with our DFT code for the band edges and the permittivity, and pydefect 0.10.1 for the correction", "known_error": "Twenty donors' levels were 0.15 eV from measured ones on average, but the seven deeper than 0.1 eV were 0.4 off and the worst 1.4; formation energies were 0.5 eV off for Schottky and Frenkel pairs, nearly all in halides, and a like calculation of neutral oxygen vacancies was 0.8 eV off; those tests had no larger supercell."}, "notes": ["The remaining notes are on the crystal's structure and ground state.", "The gap in r²SCAN+rVV10 is typically 20 to 30% too narrow, by our tests."], "caution": "Some of these results are doubtful; see the notes after them.", "values": {"host_band_gap_eV": 2.0, "stable_charges": [1, 0, -1], "transition_levels": [{"charges": "+1/0", "above_valence_band_eV": 0.7, "below_conduction_band_eV": 1.3}, {"charges": "0/-1", "above_valence_band_eV": 0.73, "below_conduction_band_eV": 1.27}], "formation_energy_with_fermi_level_at_valence_band_top_eV": {"+1": 0.22, "0": 0.92, "-1": 1.65}, "formation_energy_with_fermi_level_in_mid_gap_eV": 0.65, "growth_for_these_energies": {"favours_the_defect": "most", "chemical_potentials_from_elements_at_0_K_eV": {"Ge": -0.45, "As": 0.0}, "in_equilibrium_with": ["elemental As", "solid GeSe₂ from the Materials Project"]}, "unpaired_electrons": {"+1": 0, "0": 1, "-1": 0}, "capture_of_a_carrier": {"charge_before": 0, "captures": "electron", "zero_phonon_line_eV": 1.27, "relaxation_energy_eV": 0.5, "mean_phonon_energy_meV": 18, "huang_rhys_factor": 27.0, "classical_barrier_to_nonradiative_capture_eV": 0.31, "emission_peak_if_radiative_eV": 0.78, "emission_width_at_300_K_eV": 0.38}}, "structure": {"cell": {"a": 4.327, "b": 10.001, "c": 12.799, "beta": 109.23}, "sites": [["As", "4e", 0.1074, 0.1756, 0.4892], ["As", "4e", 0.374, 0.1972, 0.7646], ["Se", "4e", 0.1291, 0.6195, 0.5972], ["Se", "4e", 0.3164, 0.0914, 0.3468], ["Se", "4e", 0.4409, 0.7022, 0.3782]], "relaxed_in": "r²SCAN+rVV10", "starting_structure": "a measured one from the Crystallography Open Database"}, "ground_state": {"method": "r²SCAN+rVV10", "program": "our DFT code", "energy_above_hull_meV_per_atom": 0, "magnetic_order": "none"}, "notes_on_the_results": {"notes": ["Charges from +1 to −1 were calculated, in a supercell of 60 atoms whose images lie 10.0 Å apart. There, at one mean-value k-point, away from Γ, VASP relaxed 19 defect structures with PBEsol, and then, with r²SCAN+rVV10, the best at each charge that the defect held. A relaxation stops, often at its first step in the second functional, once it is predicted to gain under 4 meV more in the first or 8 meV in the second, and that gain is counted. One that runs out of steps may have up to 50 meV left. The size correction (after Kumagai and Oba) uses a static permittivity of 7.4 to 14.9 by axis. Each of two sites of As had its own search through the charges. The numbers here are for the site As2, on which the defect costs least in r²SCAN+rVV10, to within 0.05 eV, at a charge of 0.", "Aligned by the mean electrostatic potential, HSE06's valence-band top lies 0.24 eV below r²SCAN+rVV10's, and its conduction-band bottom 0.27 eV above r²SCAN+rVV10's, whose gap is 1.49 eV with the supercell's settings. Unless it is said below, a deep level stays put while those edges move, so its depth changes by that edge's shift.", "With r²SCAN+rVV10, VASP also relaxed the states that are stable or nearly so in a larger supercell, of 120 atoms whose images lie 15.7 Å apart, and corrected them likewise. That changed their energies by −0.01 eV at +1, +0.01 eV at 0, +0.04 eV at 0 with the hole trapped and −0.02 eV at −1. The results include those changes, while the structures, the relaxation that follows a capture and any other state's energy are the first cell's. Counting from the valence-band top, the first cell alone gave (+1/0) unsettled at 0.67 eV; (0/−1) at 0.78 eV.", "At a charge of −1, it has 3 Se at 2.51 to 2.55 Å, where As had 3 Se at 2.41 to 2.44 Å. At a charge of 0, with one unpaired electron and 68% of the atoms' spin on one Ge and two Se, it has 4 Se at 2.42 to 2.95 Å, where As had 3 Se at 2.41 to 2.44 Å. At a charge of +1, it has 4 Se at 2.36 to 2.55 Å, where As had 3 Se at 2.41 to 2.44 Å, and lies 0.5 Å off the site, and one Se atom has moved 0.9 Å towards the defect's site.", "At a charge of 0 the defect can capture an electron from the conduction-band bottom, which frees 1.27 eV. The atoms then move, by 6.9 amu^½ Å in mass-weighted distance, and give 0.50 eV to phonons, so the emission peaks at 0.78 eV. Of that relaxation, 0.04 eV is the correction for the cell's size, mostly for the ions' polarisation beyond it. The motion and its forces are only those within the cell. By the forces that set off that motion, the phonons' mean energy is 18 meV, and so the Huang–Rhys factor is 27. That makes the band 0.22 eV wide at half its height in the cold, and 0.38 eV at 300 K. The two states' parabolas cross 0.31 eV up, which is the classical barrier to capture without light. Any error in HSE06's gap passes into these energies. Stiff modes rule the phonons' mean energy, so the Huang–Rhys factor is a lower bound. In our tests in GaN, this method's emission peaks were 0.15 to 0.9 eV too low.", "The levels on the other site are only for information, and are from r²SCAN+rVV10's energies in the first supercell, counted from HSE06's valence-band top. On As1 it costs 0.09 eV less in mid-gap, and has (+1/0) unsettled at 0.39 eV; (0/−1) at 0.59 eV.", "With the Fermi level less than 0.35 eV below the conduction-band bottom its energy is below zero, so it would form until it had pushed the Fermi level back.", "The charge 0 is stable by only 0.01 eV, which is within this method's error, so it may not be stable at all. Only the nearest neighbours are listed, so longer bonds may be left out. An element's sites are numbered in the order in which the structure lists them."]}, "run_times": {"this_property": ["Our DFT code, r²SCAN single point (20 atoms, 20 k-points): 11 s on 4 vCPUs (AMD EPYC).", "Our DFT code, r²SCAN single point (20 atoms, 84 k-points): 28 s on 16 vCPUs (Intel Xeon).", "Our DFT code, r²SCAN single point with band energies, 4 runs (20 atoms): from 7 s (48 k-points, bands at 4 k-points) to 19 s (20 k-points, bands at 61 k-points) on 16 vCPUs, summing to 57 s.", "Our DFT code, HSE06 single point with band energies (20 atoms, 24 k-points, bands at 6 k-points): 3.5 min on 32 vCPUs (AMD EPYC).", "Our DFT code, r²SCAN DFPT Γ-point phonons, permittivity and Born charges with their ground state (20 atoms, 45 k-points, 140-point k-mesh for the density and further k-points of its own for the field's response): 4.2 min on 16 vCPUs (AMD EPYC).", "pydefect, finite-size charge corrections, 34 runs: 2 to 5 s each on 4 vCPUs, summing to 86 s.", "Its runs, timed or not, include those on the perfect crystal, and any on an element, but not those behind its hull of competing phases."]}}